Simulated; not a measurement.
{"title": "Cl• breaking the C–Si back bond of (*Si)₂(*SiCl)CCl, from the C side, on Si(100)-(2×1), with one Cl on each dimer atom", "sort": "a radical's attack on a back bond", "process": "chemical etching, by neutral molecules or atoms in a vacuum, with no ions, light or solvent", "equation": "(*Si)₂(*SiCl)CCl + Cl(g) → (*Si)(*SiCl)CCl₂ + *Si•", "notation": "A star marks an atom that is bound to the rest of the solid, a dot a dangling bond, and (g) one molecule or atom in the gas.", "surface": "Si(100)-(2×1), with one Cl on each dimer atom. C took the place of the reacting Si atom.", "molecules": ["Cl, chlorine atom"], "series": [{"series": "A radical breaks one of a surface atom's bonds (the etchant: Cl; the surface: Si(100)-(2×1), with one Cl on each dimer atom; the site: 1; the atom's end groups: Cl; the atom's bonds to the solid: 3; the atom that the radical attacks: the reacting one; the reacting element: C; the kind of bond: one to the solid)", "what_changes": "the bond", "here": "to *Si (a back bond)"}, {"series": "A radical breaks one of a surface atom's bonds (the etchant: Cl; the surface: Si(100)-(2×1), with one Cl on each dimer atom; the site: 1; the bond: to *Si (a back bond); the atom's end groups: Cl; the atom's bonds to the solid: 3; the atom that the radical attacks: the reacting one)", "what_changes": "the reacting element", "here": "C"}, {"series": "A radical breaks one of a surface atom's bonds (the etchant: Cl; the surface: Si(100)-(2×1), with one Cl on each dimer atom; the site: 1; the atom's end groups at first: Cl; the atom that the radical attacks: the reacting one; the reacting element: C; the kind of bond: one to the solid; the earlier steps' gas: Cl₂)", "what_changes": "the number of earlier steps on that atom, and where an atom has unlike bonds the one that breaks", "here": "0, (*Si)₂(*SiCl)CCl, bond to *Si (a back bond)"}, {"series": "A radical breaks one of a surface atom's bonds (the etchant: X; the surface: Si(100)-(2×1), with one X on each dimer atom; the site: 1; the bond: to *Si (a back bond); the atom's end groups: X; the atom's bonds to the solid: 3; the atom that the radical attacks: the reacting one; the reacting element: C)", "what_changes": "the halogen X", "here": "Cl"}], "method": {"slab": "The slab was cut from the bulk crystal, with 7 atomic layers and an H-capped back. The lowest 2 layers and their H are held. For this record DFT relaxed all but the 32 held atoms of the slab's 80 (Si₅₅CH₁₆Cl₈), in a periodic cell of 10.87 by 10.87 Å at 90° (1.18 nm²) that is 27.5 Å high.", "dft": "Plane-wave PAW DFT, with a cutoff of 510 eV (around which the plane waves fade out), a 2×2 mesh of k-points shifted from Γ by 0.5 and 0.5 of a step, Gaussian smearing of 0.01 eV and a dipole correction. Each gas is one molecule in a box, at the same cutoff. Structures were converged on r²SCAN+rVV10's own forces, to 0.03 eV/Å unless a doubt says otherwise, by our optimiser, in which a learned potential only chooses the next point. Each energy is then a single point with a search for lower electronic states, magnetic ones included. The values in HSE06-D3(BJ), rev-vdW-DF2 and RPBE are such single points on r²SCAN+rVV10's structures, and not those methods' own minima or saddles. RPBE has no dispersion term, so can put a state that dispersion binds, as it does a large adsorbed molecule, far too high.", "search": "Paths were searched with the potential PET-MAD (PET-MAD-S 1.6, learned from r²SCAN without spin), with D3(BJ) added. From 2 choices of reacting atoms it relaxed 117 poses with the bonds half made, tried to climb from 13 of them to saddles, and drove the bonds from 10 other starts, and found 13 paths, repeats included. 2 of the lowest paths were then tried in DFT. A path, or another reaction altogether, may exist. Beside those counts, a second search from 27 new starts, with another learned potential, offered DFT one further path. Paths that begin after some other reaction were refused. Products with no other broken bond were also sought from every side of the bond. A further try sought open lines along which to lead the etchant to the bond, but none looked promising in PET-MAD, so DFT followed none. The adsorbed complex was relaxed from a minimum that this try or an earlier search had met.", "zero_point_terms": "They are harmonic, from the vibrations of 10 atoms at and around the reacting bonds, with all the others held.", "warnings": "The optimiser's points go through the program's interface for dynamics, which can warn of a trajectory's energy whenever the search jumps to an unrelated structure. A real change of electronic state at a given structure shows against its single point, and is then listed as a doubt."}, "known_errors": ["For five abstractions of H from silanes and germane by H or Br atoms in the gas, whose measured activation energies are 0.03 to 0.22 eV, r²SCAN+rVV10 and HSE06-D3(BJ) gave no barrier, and CCSD(T) on r²SCAN+rVV10's paths was 67% too low, so all missed our mark. The highest step of one atom's removal didn't predict the measured activation energies of eight whole etches of Si and SiO₂, and missed our mark. Three of those, all by halogens or their atoms, had a stage for which no path to a stable product was found, and the other five were off by 0.8 eV on average (about 80%).", "In a random 44 steps with a whole barrier, a harder search from another seed moved that by a mean 0.04 eV (3%), and lowered no highest saddle by over 0.05 eV, but in two it found only a barrier 0.3 or 0.5 eV (5 or 48%) higher. Of eight with a partial or stray path, it lowered one by 1.05 eV (75% of those barriers' mean). Of 11 with no barrier, it gave a saddle in one. ", "Energies are electronic ones, extrapolated to no smearing, with no zero-point, thermal or entropy terms and no spin–orbit coupling. They hold for this slab and coverage, and the slab's size wasn't varied for this case.", "So the lack of a path doesn't show that this step is hard."], "doubts": ["Semilocal DFT spreads an unpaired electron too widely, which usually lowers a radical's barriers, and can remove them.", "Spin–orbit coupling is left out. It lowers a free halogen atom more than a bound one, so energies from the gas are too low, slightly for Cl and most for I.", "Some of these results are doubtful; see the notes after them."], "reacting_bonds": {"mechanism_searched": "The radical binds to the reacting C atom, and the bond parts. An attack on the bond's other atom is another step.", "where_the_product's_search_began": "directly", "bonds_to_form": ["C49–Cl81"], "bonds_to_break": ["C49–Si48"]}, "outcome": "No path for this step was found, so the barrier is unknown. The search ended thus: “A fragment took another site first.” The product is the lowest that a separate search with the potential found, relaxed by DFT.", "values": [{"quantity": "barrier", "definition": "No path was found.", "eV": null}, {"quantity": "adsorption energy", "definition": "The energy of the adsorbed complex less that of the reactants apart. It's negative where the gas binds, before it reacts. Only places near the reacting sites were searched.", "eV": {"r²SCAN+rVV10": -0.36, "HSE06-D3(BJ)": -0.26, "rev-vdW-DF2": -0.48, "RPBE": -0.18}, "agreement": "The slab's 3 methods with dispersion agree on the sign, and span 0.22 eV, or 61% of r²SCAN+rVV10's value. RPBE, without dispersion, has the same sign as r²SCAN+rVV10.", "zero_point_term_to_add_eV": {"r²SCAN+rVV10": 0.0}}, {"quantity": "reaction energy, with further reactions", "definition": "The energy of the surface after the step less that of the reactants apart. It's negative where the step releases energy. It isn't that of the equation as written, since other bonds have changed too (in the surface after the step, C49–Cl73 parted).", "eV": {"r²SCAN+rVV10": -1.4, "HSE06-D3(BJ)": -1.32, "rev-vdW-DF2": -1.3, "RPBE": -0.58}, "agreement": "The slab's 3 methods with dispersion agree on the sign, and span 0.10 eV, or 7% of r²SCAN+rVV10's value. RPBE, without dispersion, has the same sign as r²SCAN+rVV10.", "zero_point_term_to_add_eV": {"r²SCAN+rVV10": 0.04}}], "states": {"about": "All of these are r²SCAN+rVV10's, unless a key names another method. An atom's number is its place in the cell, and a bonded neighbour is any atom within about 1.3 times the sum of the covalent radii, which at a saddle can be a mere contact. Energies count from the surface before the step, with any arriving gas far away. Bader's charges are left out where their basins were doubtful, and on a slab with covalent bonds between like atoms, where their signs can mislead. Löwdin's are on another scale, and are too positive by the electrons that their orbitals miss, as their mean shows. Atoms' moments are Hirshfeld's. A slab's gap and edges are those of the whole thin slab at its k-points, surface states and underside included, so they aren't the material's own. Those points omit Γ, so they can overstate even the slab's gap, and serve only to compare states. The dipole is the whole cell's, and is positive where its positive end is on top.", "in_order": [{"state": "the surface before the step", "is": "a minimum", "lengths_Å": {"C49–Si48": 1.96}, "bonded_neighbours_Å": {"Si48": "C49 1.96, Si36 2.33, Si33 2.40, Si56 2.42", "C49": "Cl73 1.83, Si48 1.96, Si41 1.97, Si52 2.03"}, "loewdin_charges_e": {"Si48": 0.31, "C49": -0.59, "mean of all atoms": 0.04}, "gap_eV": {"r²SCAN+rVV10": 1.45, "HSE06-D3(BJ)": 1.91}, "band_edges_from_the_vacuum_eV": {"r²SCAN+rVV10": {"highest_filled": -6.23, "lowest_empty": -4.78}, "HSE06-D3(BJ)": {"highest_filled": -6.56, "lowest_empty": -4.66}}, "dipole_e_Å": -0.65}, {"state": "the arriving gas", "is": "an atom of Cl", "bonded_neighbours_Å": {"Cl81": "none"}, "loewdin_charges_e": {"Cl81": 0.01, "mean of all atoms": 0.01}, "moments_muB": {"molecule": 1.0, "Cl81": 1.0}}, {"state": "the adsorbed complex", "is": "a minimum off the path, the lowest that was found with the gas whole, which may lie at another site", "energy_eV": -0.36, "lengths_Å": {"Cl81–Cl73": 2.67, "Cl81–Cl76": 3.63}, "bonded_neighbours_Å": {"Cl73": "C49 1.85", "Cl76": "Si52 2.04", "Cl81": "none"}, "loewdin_charges_e": {"Cl73": 0.09, "Cl76": -0.17, "Cl81": -0.2, "mean of all atoms": 0.04}, "moments_muB": {"cell": 1.0, "Cl81": 0.72, "Cl73": 0.14}, "gap_eV": {"r²SCAN+rVV10": 0.31, "HSE06-D3(BJ)": 0.87}, "dipole_e_Å": -0.95}, {"state": "the surface after the step", "is": "a minimum", "energy_eV": -1.4, "lengths_Å": {"C49–Cl81": 1.72, "C49–Si48": 3.6}, "bonded_neighbours_Å": {"Si48": "Cl73 2.10, Si33 2.33, Si56 2.36, Si36 2.40", "C49": "Cl81 1.72, Si52 1.90, Si41 1.92", "Cl81": "C49 1.72"}, "loewdin_charges_e": {"Si48": 0.32, "C49": -0.5, "Cl81": 0.12, "mean of all atoms": 0.04}, "moments_muB": {"cell": 1.0, "C49": 0.5, "Cl81": 0.16}, "gap_eV": {"r²SCAN+rVV10": 1.06, "HSE06-D3(BJ)": 1.57}, "band_edges_from_the_vacuum_eV": {"r²SCAN+rVV10": {"highest_filled": -5.96, "lowest_empty": -4.9}, "HSE06-D3(BJ)": {"highest_filled": -6.32, "lowest_empty": -4.76}}, "dipole_e_Å": -0.64, "other_bonds_since_the_reactants": "Si48–Cl73 formed, and C49–Cl73 parted"}]}, "structures": {"about": "Positions in Å of the reacting groups and the atoms that hold them, with the vacuum along +z. The minima and saddles are r²SCAN+rVV10's. The slab is periodic in its plane, so two bonded atoms may be printed a cell apart.", "the surface before the step": "Si33 0.05 5.45 12.51; Si36 2.72 2.70 12.16; Si41 4.05 6.50 13.69; Si48 1.66 4.10 13.69; C49 3.22 4.93 14.54; Si52 4.64 3.51 14.78; Si56 0.60 2.32 14.93; Cl73 2.59 5.56 16.14", "the surface after the step": "Si33 -0.13 5.42 12.32; Si36 2.71 2.86 12.34; Si41 4.30 6.48 13.90; Si48 1.11 4.01 13.70; C49 4.25 5.02 15.15; Si52 5.11 3.34 14.91; Si56 0.43 2.13 14.94; Cl73 1.30 5.47 15.20; Cl81 3.94 5.39 16.80"}, "notes_on_the_results": {"doubts": ["By the surface after the step, C49–Cl73 parted too. The equation doesn't show that, and the energies include it."]}, "run_times": ["r²SCAN+rVV10 relaxation, with the learned potential PET-MAD choosing the steps, 8 runs (80 to 81 atoms): 34 to 963 s each on 16 vCPUs (AMD EPYC, Intel Xeon).", "r²SCAN+rVV10 single point, with a search for lower electronic states, 11 runs (80 to 81 atoms): 51 to 256 s each on 16 vCPUs (AMD EPYC, AMD EPYC 9755, Intel Xeon, Intel Xeon 6975P-C).", "search for the step's paths with the learned potential PET-MAD and D3(BJ), 2 runs (81 atoms): 756 to 1,208 s each on 16 vCPUs (AMD EPYC).", "starts for a second search with the learned potential PET-MAD and D3(BJ), 2 runs (81 atoms): 107 to 130 s each on 8 vCPUs (Intel Xeon).", "searches for saddles and their ends with a learned potential, and not DFT, 2 runs (81 atoms): 95 to 203 s each on one shared H100.", "single points on a second search's paths with the learned potential PET-MAD and D3(BJ), 2 runs (81 atoms): 36 to 46 s each on 4 vCPUs (AMD EPYC, Intel Xeon).", "r²SCAN+rVV10 relaxation of a molecule in the DFT code, with the learned potential PET-MAD choosing the steps (1 atoms): 75 s on 8 vCPUs (AMD EPYC).", "r²SCAN+rVV10 single point of a molecule in the DFT code, with a search for lower electronic states (1 atoms): 127 s on 8 vCPUs (AMD EPYC).", "r²SCAN+rVV10 search for saddles and their ends in the DFT code, with the learned potential PET-MAD choosing the steps, 2 runs (81 atoms): 1,468 to 9,080 s each on 16 vCPUs (AMD EPYC, Intel Xeon).", "search for the lowest product with the learned potential PET-MAD and D3(BJ) (81 atoms): 146 s on 16 vCPUs (AMD EPYC).", "rev-vdW-DF2 single point of a molecule in the DFT code, with a search for lower electronic states (1 atoms): 102 s on 8 vCPUs (AMD EPYC).", "RPBE single point of a molecule in the DFT code, with a search for lower electronic states (1 atoms): 35 s on 8 vCPUs (AMD EPYC).", "HSE06-D3(BJ) single point of a molecule in the DFT code, with a search for lower electronic states (1 atoms): 33 s on 8 vCPUs (AMD EPYC).", "rev-vdW-DF2 single point, with a search for lower electronic states, 6 runs (80 to 81 atoms): 48 to 140 s each on 16 vCPUs (AMD EPYC, Intel Xeon, Intel Xeon 6975P-C).", "RPBE single point, with a search for lower electronic states, 6 runs (80 to 81 atoms): 30 to 304 s each on 16 vCPUs (AMD EPYC, Intel Xeon).", "HSE06-D3(BJ) single point, with a search for lower electronic states, 5 runs (80 to 81 atoms): 15 to 24 s each on one H100.", "r²SCAN+rVV10 force constants by finite differences in the DFT code, 9 runs (80 to 81 atoms): 426 to 2,055 s each on 16 vCPUs (AMD EPYC 9755, Intel Xeon 6975P-C, Intel Xeon Platinum 8375C).", "r²SCAN+rVV10 force constants by finite differences in the DFT code (1 atoms): 80 s on 8 vCPUs (AMD EPYC).", "HSE06-D3(BJ) single point, with a search for lower electronic states (80 atoms): 528 s on 16 vCPUs (Intel Xeon).", "rev-vdW-DF2 single points on 3 structures in the DFT code, with a search for lower electronic states (81 atoms): 621 s on 16 vCPUs (Intel Xeon).", "RPBE single points on 3 structures in the DFT code, with a search for lower electronic states (81 atoms): 165 s on 16 vCPUs (Intel Xeon).", "HSE06-D3(BJ) single points on 3 structures in the DFT code, with a search for lower electronic states (81 atoms): 61 s on one H100.", "single points of a molecule or a capped cluster in HSE06-D3(BJ), ωB97M-V, r²SCAN+rVV10, in a triple-zeta basis, in the DFT code, 3 runs (1 to 30 atoms): 4 to 549 s each on 8 vCPUs (AMD EPYC).", "CCSD(T) of a molecule or a capped cluster in a triple-zeta basis, with MP2 in a quadruple-zeta one, in the DFT code, 2 runs (29 to 30 atoms): 117 to 2,436 s each on 32 vCPUs (AMD EPYC).", "CCSD(T) of a molecule or a capped cluster in a triple-zeta basis, with MP2 in a quadruple-zeta one, in the DFT code (1 atoms): 3 s on 8 vCPUs (AMD EPYC).", "search for open lines to the bond with the learned potential PET-MAD and D3(BJ) (81 atoms): 208 s on 16 vCPUs (Intel Xeon).", "search for an intact product with the learned potential PET-MAD and D3(BJ) (81 atoms): 329 s on 16 vCPUs (AMD EPYC)."]}